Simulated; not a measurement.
{"formula": "Ba4AuSe3", "space_group": "Pm-3m", "property": "Mössbauer parameters", "of": {"nucleus": "197Au"}, "method": {"name": "r²SCAN+rVV10", "program": "dft", "known_error": "In our tests on ten salts, and no alloy, its splittings missed the measured ones by 0.4 mm/s on average, and by as much where they were small."}, "notes": ["The parameters are for atoms at rest. They are calculated with harder PAW data than usual. Velocities are for the γ ray of 77.3 keV.", "The hyperfine field rests on the calculated magnetic order, leaves out its orbital and dipolar parts, which can be as large, and isn't given as a value. It has hardly been tested at this nucleus, and may be several times off.", "The line was fitted to shifts from −1.47 to +2.45 mm/s, so one outside that range may be further off.", "The values leave out spin–orbit coupling.", "The remaining notes are on the crystal's structure and ground state.", "r²SCAN+rVV10 can give a metal moments that are too large, or that the real one lacks, and can choose the wrong order."], "values": {"sites": {"Au": {"isomer_shift_mm_per_s": null, "quadrupole_splitting_mm_per_s": 0, "contact_hyperfine_field_T": null}}}, "structure": {"cell": {"a": 6.616}, "sites": [["Ba", "1a", 0, 0, 0], ["Ba", "3c", 0, 0.5, 0.5], ["Au", "1b", 0.5, 0.5, 0.5], ["Se", "3d", 0.5, 0, 0]], "relaxed_in": "r²SCAN+rVV10", "starting_structure": "a calculated one from the Alexandria database"}, "ground_state": {"method": "r²SCAN+rVV10", "program": "dft", "energy_above_hull_meV_per_atom": 90, "magnetic_order": "ferromagnetic", "kind_of_order_is_decided_in_this_method": false}, "notes_on_the_results": {"notes": ["At Au the isomer shift comes out as +8.73 mm/s.", "At Au the calculation gives a contact hyperfine field of −73.3 T, counted as positive along the crystal's net spin moment.", "By Löwdin's projections, Au's d orbitals hold 9.72 electrons. These counts move charge from anions to cations, so they compare only between sites with like neighbours, and to about 0.03 electron.", "The isomer shift is against a source in Pt, from the density at the nucleus by a straight line that is fitted to the measured shifts of 12 sites. It misses those by nearly a fifth of their range, so the shift isn't given as a value."]}, "run_times": {"this_property": ["r²SCAN+rVV10 single point with electric field gradients, 2 runs (8 atoms, spin-polarised, 800 eV cutoff): 74 s (686 k-points) and 89 s (1,372 k-points) on 16 vCPUs.", "r²SCAN+rVV10 single point (8 atoms, 500 k-points, spin-polarised): 23 s on 16 vCPUs (Intel Xeon).", "Together these used 50 vCPU-minutes."]}}